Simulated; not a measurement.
{"formula": "Fe6NiRh5", "space_group": "Immm", "property": "Bader charges", "method": {"name": "r²SCAN, with Bader's analysis of the density", "program": "our DFT code", "known_error": "In our tests on over 100 crystals, our DFT code's and VASP's mean charges of an element differed by 0.01 e in the median, and by about 0.3 e at most, in perchlorates, where our DFT code's match a calculation with all the electrons."}, "notes": ["Sites are numbered by element in the order of the structure's list, and are given only where an element's atoms differ by 0.05 e or more.", "A Bader charge is not an oxidation state: in a salt it's usually smaller, and in an alloy it also counts how the atoms share the space.", "Our own script averages the atoms' charges, and gives any maximum of the density on a bond between two like atoms of a non-metal or metalloid to those atoms.", "Electrons between the atoms, as in an electride, count as an atom's unless the density has a maximum there.", "The remaining notes are on the crystal's structure and ground state.", "r²SCAN puts the magnetic metals Cr, Fe and Co too low in energy beside many of their compounds, so one that has been made can seem unstable, most of all where that element is among its competing phases.", "r²SCAN can give a metal moments that are too large, or that the real one lacks, and can choose the wrong order."], "caution": "The crystal's structure or ground state is in some doubt; see the notes after the results.", "values": {"mean_charges_e": {"Fe": 0.63, "Ni": -0.27, "Rh": -0.7}, "charges_of_unlike_sites_e": {"Rh1": -0.71, "Rh2": -0.72, "Rh3": -0.66}, "mean_basin_volumes_Å3": {"Fe": 10.4, "Ni": 12.4, "Rh": 16.5}}, "structure": {"cell": {"a": 4.218, "b": 5.893, "c": 12.66}, "sites": [["Fe", "4g", 0, 0.2425, 0], ["Fe", "8l", 0, 0.254, 0.3358], ["Ni", "2b", 0, 0.5, 0.5], ["Rh", "2c", 0.5, 0.5, 0], ["Rh", "4i", 0, 0, 0.1665], ["Rh", "4j", 0.5, 0, 0.334]], "relaxed_in": "r²SCAN", "starting_structure": "a calculated one from the Alexandria database"}, "ground_state": {"method": "r²SCAN", "program": "our DFT code", "energy_above_hull_meV_per_atom": 41, "magnetic_order": "ferromagnetic"}, "notes_on_the_results": {"notes": ["The remaining notes are on the crystal's structure and ground state.", "The crystal's relaxation moved far from the starting structure.", "The ground state leaves out spin–orbit coupling, which is strong on Rh, and can change or remove the moments, and with them the order and any gap."]}, "run_times": {"this_property": ["Our DFT code, r²SCAN single point with Bader charges (12 atoms, 540 k-points, spin-polarised): 1.9 min on 16 vCPUs (Intel Xeon)."]}}